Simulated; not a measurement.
{"formula": "CsRbPtS2", "space_group": "Imm2", "property": "refractive index and optical absorption", "method": {"name": "r²SCAN+rVV10 by independent particles, moved to HSE06's gap, without excitons, local fields, phonons or spin–orbit coupling", "program": "dft", "known_error": "In our tests on 54 crystals with direct gaps over 1.2 eV, it missed the refractive index measured below the gap by 3% on average, while Abbe numbers were about a quarter too high, and absorption near the edge was often only half the measured."}, "notes": ["If p, d or f levels of Pt form a band edge, spin–orbit coupling mixes them, which can brighten a weak or forbidden transition, though not one that parity forbids, and can shrink the spread between polarisations.", "The onsets share the error of HSE06's gap. In our tests on nine compounds of Pd, Pt or Ir without moments, none an oxide, fluoride or chloride, HSE06 missed the measured gap by 0.3 eV on average, either way.", "Coordinates of k are in the reciprocal axes of the conventional cell.", "The remaining notes are on the crystal's structure and ground state.", "The gap in r²SCAN+rVV10 is typically 20 to 30% too narrow, by our tests."], "caution": "Some of these results are doubtful; see the notes after them.", "values": {"refractive_index_at_long_wavelengths": 2.29, "electronic_permittivity": 5.23, "refractive_index_at_589_nm": 2.43, "refractive_index_at_589_nm_by_polarisation": {"along a": 2.77, "along b": 2.36, "along c": 2.1}, "birefringence_at_long_wavelengths": 0.525, "birefringence_at_589_nm": 0.675, "abbe_number": null, "onset_of_direct_absorption_at_1_per_μm_eV": 2.95, "onset_above_band_gap_eV": 0.56, "onset_of_direct_absorption_at_10_per_μm_eV": 3.53, "direct_absorption_at_589_nm_per_μm": 0, "efficiency_of_an_ideal_solar_cell_0.5_μm_thick_by_direct_absorption_percent": 4.1}, "structure": {"cell": {"a": 3.664, "b": 7.371, "c": 10.079}, "sites": [["Cs", "2a", 0, 0, 0], ["Rb", "2a", 0, 0, 0.3828], ["Pt", "2b", 0, 0.5, 0.1888], ["S", "4d", 0, 0.206, 0.6892]], "relaxed_in": "r²SCAN+rVV10", "starting_structure": "a calculated one from the Open Quantum Materials Database"}, "ground_state": {"method": "r²SCAN+rVV10", "program": "dft", "energy_above_hull_meV_per_atom": 10, "magnetic_order": "none"}, "notes_on_the_results": {"notes": ["Every transition is moved up by 0.87 eV, which makes the least direct gap 2.90 eV, as in HSE06. The band gap in HSE06 is 2.38 eV, and without phonons nothing is absorbed between the two.", "The transition across r²SCAN+rVV10's least direct gap, at the zone-boundary point k = (0.5, 0.5, 0.5), is weak: its Kane energy 2|p|²/m is 0.06 eV, as a mean over polarisations (0.19 along a, 0.00 along b and 0.00 along c). The first transition at that point whose mean Kane energy is 1 eV or more lies 1.37 eV higher.", "Some polarisation reaches 1 per μm at 2.91 eV, and at 3.13 eV all of them do, a spread of 0.22 eV. By axis, it is first reached at 2.91 eV along a, 3.06 eV along b and 3.13 eV along c.", "Up to 10 eV, the mean ε₂, smoothed by 0.1 eV, has peaks of 8.7 at 4.3 eV and 6.5 at 6.3 eV.", "The mean index rises by 0.1310 from 656 to 486 nm, for an Abbe number of 10.9, which doesn't count, since with phonons the crystal would absorb some of that light across its indirect gap.", "Sunlight (AM1.5G) offers 7.7 mA/cm² above the band gap of 2.38 eV, of which a film 500 nm thick on a mirror, with no reflection at its front, absorbs 2.2 by direct transitions. With only the radiative loss of a perfect absorber with that gap, a film's efficiency would be 4.1%. With so indirect a gap a real film also absorbs with a phonon's help, as silicon does, and could be far more efficient."]}, "run_times": {"this_property": ["HSE06 single point with band energies (5 atoms, 135 k-points, bands at 8 k-points): 19 s on 16 vCPUs (AMD EPYC).", "r²SCAN+rVV10 single point with independent-particle optics (5 atoms, 135 k-points, 55 bands, k·p interpolation between the k-points): 54 s on 4 vCPUs (Intel Xeon).", "r²SCAN+rVV10 single point with independent-particle optics (5 atoms, 135 k-points, 1 k-point for the optics, 15 empty bands): 47 s on 4 vCPUs (Intel Xeon).", "Together these used 12 vCPU-minutes."]}}